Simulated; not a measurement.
{"formula": "PbTiO3", "space_group": "C2/c", "property": "point defect", "of": {"defect": "Al on Ti's site", "site": ["Ti", "4e", 0, 0.4304, 0.25]}, "method": {"name": "r²SCAN supercell at one k-point, searched from several starting structures in PBEsol, relaxed in VASP, given its energies by single points in our DFT code, corrected for its size, and set against HSE06's band edges", "program": "VASP 6.6.1 for the supercells' structures, with our DFT code for their energies, our DFT code for the band edges and the permittivity, and pydefect 0.10.1 for the correction", "known_error": "Twenty-four acceptors' levels were 0.26 eV from measured ones on average, and mostly too deep; formation energies were 0.5 eV off for Schottky and Frenkel pairs, nearly all in halides, and a like calculation of neutral oxygen vacancies was 0.8 eV off. All those tests but the oxygen vacancies' had VASP's energies for the supercells, and not our DFT code's. The cells weren't relaxed again in our DFT code, which would usually change the energies only slightly."}, "notes": ["This Al has no valence electron left to give once the defect's charge is −1, so at +1 the further holes are on the host's atoms. Only the nearest neighbours are listed, so longer bonds may be left out. In such a compound of Pb and Ti, HSE06's gap may be too wide as well as too narrow, and the levels' depths err with it. The edges' error also passes into the formation energies of charged states, and of those with a shallow or localised carrier.", "The remaining notes are on the crystal's structure and ground state.", "In a wide-gap oxide of Ti, V, Nb, Ta, Mo or W, the gap in r²SCAN is typically 0 to 15% below the measured edge of absorption, by our tests."], "caution": "Some of these results are doubtful; see the notes after them.", "structure": {"cell": {"a": 10.282, "b": 11.968, "c": 5.163, "beta": 88.39}, "sites": [["Pb", "8f", 0.1973, 0.1523, 0.2499], ["Ti", "4e", 0, 0.4304, 0.25], ["Ti", "4e", 0, 0.6977, 0.25], ["O", "8f", 0.0962, 0.4388, 0.9158], ["O", "8f", 0.102, 0.323, 0.4198], ["O", "8f", 0.1381, 0.2159, 0.8516]], "relaxed_in": "r²SCAN", "starting_structure": "a calculated one from the Alexandria database"}, "values": {"host_band_gap_eV": 3.85, "stable_charges": [1, -1], "further_charges_may_be_stable": true, "transition_levels": [{"charges": "+1/-1", "above_valence_band_eV": 0.63, "below_conduction_band_eV": 3.22}], "formation_energy_with_fermi_level_at_valence_band_top_eV": {"+1": null, "-1": 2.15}, "formation_energy_with_fermi_level_in_mid_gap_eV": 0.22, "growth_for_these_energies": {"favours_the_defect": "most", "chemical_potentials_from_elements_at_0_K_eV": {"Al": -6.62, "Ti": -7.89}, "in_equilibrium_with": ["the phases into which the crystal would decompose, in its place", "O₂ gas at 1000 K and 1 bar", "solid PbO from the Materials Project", "solid PbTi₃O₇ from the Materials Project", "solid Al₂O₃ from the Materials Project"]}}, "ground_state": {"method": "r²SCAN", "program": "our DFT code", "energy_above_hull_meV_per_atom": 44, "magnetic_order": "none"}, "notes_on_the_results": {"notes": ["Charges from +1 to −1 were calculated, in a supercell of 60 atoms whose images lie 9.5 Å apart. There, at one mean-value k-point, away from Γ, VASP relaxed ten defect structures with PBEsol, and then, with r²SCAN, the best at each charge that the defect held. A relaxation stops, often at its first step in the second functional, once it is predicted to gain under 4 meV more in the first or 8 meV in the second, and that gain is counted. One that runs out of steps may have up to 50 meV left. The size correction (after Kumagai and Oba) uses a static permittivity of 22 to 56 by axis. Of two sites it is on the one that is lowest at a charge of −1, by 0.29 eV in PBEsol. Its other charges were started only there, and on another site its levels may differ.", "Aligned by the mean electrostatic potential, HSE06's valence-band top lies 0.45 eV below r²SCAN's, and its conduction-band bottom 0.42 eV above r²SCAN's, whose gap is 2.99 eV with the supercell's settings. These values leave out spin–orbit coupling, which narrows the ground state's gap by 0.09 eV. Unless it is said below, a deep level stays put while those edges move, so its depth changes by that edge's shift.", "The formation energies and levels are from single points in our DFT code with r²SCAN, at the same k-point, on the structures that VASP relaxed: the perfect cell's and the defect's at charges of +1 and −1. The elements' energies are our DFT code's too, as the chemical potentials are. The structures, the spins, the orbitals that decide which states count and the trapped hole's binding are VASP's. So are r²SCAN's own gap and band edges above.", "The level (+1/−1) is where those two charges cross, but the charge 0 may be stable between them, since the search for a trapped hole found only one that has at most a quarter of its orbital on any one atom, and whose depth this method can't give. Such a carrier can still be a small polaron that one atom shares with its neighbours. By r²SCAN or r²SCAN+rVV10, with the self-interaction taken out, most that we examined had over two thirds of their orbital on seven atoms. The charge of +1 may not be stable at all, since the state at a charge of 0 may lie lower.", "At a charge of −1, it has 6 O at 1.89 to 1.95 Å, where Ti had 6 O at 1.89 to 2.05 Å. At a charge of +1, it has 6 O at 1.83 to 1.94 Å, where Ti had 6 O at 1.89 to 2.05 Å, and lies 0.3 Å off the site, and two O have formed a bond of 1.50 Å.", "These energies put the crystal 17 meV per atom above its competing phases of other formulas, which is within the functional's error, so it is taken as level with them, which narrows the chemical potentials' range or fixes them.", "These further numbers aren't settled. At a charge of 0 the search for a trapped hole found one that is bound by 0.49 eV, but only 24% of it lies on its leading atom. The distortion that traps the hole costs 0.75 eV, so that its light would peak at 2.61 eV.", "O₂ is taken as no richer than at 1000 K and 1 bar, and all else is at 0 K. With the Fermi level less than 1.70 eV below the conduction-band bottom its energy is below zero, so it would form until it had pushed the Fermi level back.", "With two or more holes, this defect may have a lower structure than the search found, since two O atoms can then bond, and not every pair was tried. So the values that this is likeliest to change aren't given, and the others are for the structures that were found.", "The remaining notes are on the crystal's structure and ground state.", "The crystal's relaxation moved far from the starting structure.", "The crystal lies 44 meV per atom above another structure of this formula, a measured one (COD 2107521) in space group P4mm."]}, "run_times": {"this_property": ["Our DFT code, r²SCAN single point (20 atoms, 30 k-points): 6 s on 4 vCPUs (AMD EPYC).", "Our DFT code, HSE06 single point with band energies (20 atoms, 16 k-points, bands at 3 k-points): 80 s on 16 vCPUs (Intel Xeon).", "Our DFT code, r²SCAN single point with band energies (20 atoms, 54 k-points, bands at 4 k-points): 16 s on 4 vCPUs (Intel Xeon).", "Our DFT code, r²SCAN DFPT Γ-point phonons, permittivity and Born charges with their ground state (20 atoms, 30 k-points, further k-points of its own for the field's response): 29 s on 16 vCPUs (AMD EPYC).", "pydefect, finite-size charge corrections, 17 runs: 2 to 4 s each on 4 vCPUs, summing to 43 s.", "Our DFT code, r²SCAN single point, 3 runs (60 atoms, 1 k-point): from 30 s to 48 s (charged cell) on 4 vCPUs (Intel Xeon), summing to 2.1 min.", "Its runs, timed or not, include those on the perfect crystal, and any on an element, but not those behind its hull of competing phases."]}}